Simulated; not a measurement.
{"formula": "AgCuIn2Te2Se2", "space_group": "C2", "property": "relaxed structure and formation energy", "method": {"name": "r²SCAN+rVV10", "program": "dft", "known_error": "On compounds with a large volume per atom in our tests, it missed measured formation enthalpies by 0.06 eV per atom and volumes by 1.7% on average. Its competing phases and elements may have used any of our builds. Put on one zero, their energies agreed within 0.13 meV per atom in nine of ten, but about one magnetic run in fifty ended in another state."}, "notes": ["A learned potential took the relaxation's first steps, and DFT finished it. No distortion of lower symmetry was looked for, except any that an order of spins or orbitals brings, so the crystal may be unstable against one.", "The values with spin–orbit coupling rest on a further run, with no atom moved. All the others leave it out.", "The hull is built from a list of measured and predicted phases of these elements, in the same method. Most of those were relaxed by a learned potential and then loosely by DFT, which in a few left the potential's cell as it was.", "In our tests the cohesive energies of 22 transition metals missed by 0.4 eV per atom on average, and a compound carries its elements' errors in proportion.", "A label such as In1 counts that element's sites, in the structure's order.", "Our list of phases has no other structure of this formula, so none was compared.", "The relaxed crystal is itself among the listed phases, one from the Materials Project.", "Its two gaps alone don't show whether spin–orbit coupling has inverted the bands.", "r²SCAN+rVV10 puts Cu's and Ag's filled d levels too high, so such a compound's gap is typically 0.6 to 1.1 eV too narrow, and can close.", "With spin–orbit coupling a gap in r²SCAN+rVV10 is usually too narrow, unless the bands are inverted, so it needn't be nearer the real one than the gap without."], "caution": "Some of these results are doubtful; see the notes after them.", "values": {"formation_energy_eV_per_atom": -0.405, "energy_above_hull_meV_per_atom": 26, "cohesive_energy_eV_per_atom": 3.28, "band_gap_eV": 0.23, "gap_is_direct": true, "least_direct_gap_eV": 0.23, "density_g_per_cm3": 5.91, "volume_Å3_per_atom": 28.62, "magnetic_order": "none", "formation_energy_with_spin_orbit_eV_per_atom": -0.401, "band_gap_with_spin_orbit_eV": 0.11, "least_direct_gap_with_spin_orbit_eV": 0.11, "dimensions_of_bonding": 3, "is_polar": true, "nearest_neighbours_Å": {"Cu–Se": 2.43, "Cu–Te": 2.57, "In–Se": 2.63, "Ag–Se": 2.64}, "neighbours": {"Ag": "2 Se at 2.64 Å and 2 Te at 2.77 Å [AgSe₂Te₂ tetrahedron, angles 99 to 115°]", "Cu": "2 Se at 2.43 Å and 2 Te at 2.57 Å [CuSe₂Te₂ tetrahedron, angles 103 to 115°]", "In1": "2 Se at 2.63 Å and 2 Te at 2.78 Å [InSe₂Te₂ tetrahedron, angles 105 to 112°]", "In2": "2 Se at 2.65 Å and 2 Te at 2.79 Å [InSe₂Te₂ tetrahedron, angles 105 to 116°]", "Te": "1 Cu at 2.57 Å, 1 Ag at 2.77 Å and 2 In at 2.78 and 2.79 Å", "Se": "1 Cu at 2.43 Å, 2 In at 2.63 and 2.65 Å and 1 Ag at 2.64 Å"}, "lowest_mixture_of_other_formulas": [{"formula": "AgInTe2", "space_group": "I-42d", "share_of_atoms": 0.5, "formation_energy_eV_per_atom": -0.325, "structure_is_from": "the Materials Project"}, {"formula": "CuInSe2", "space_group": "I-42d", "share_of_atoms": 0.5, "formation_energy_eV_per_atom": -0.537, "structure_is_from": "the Materials Project"}], "energy_above_that_mixture_meV_per_atom": 26}, "structure": {"cell": {"a": 8.601, "b": 12.203, "c": 6.131, "beta": 134.63}, "sites": [["Ag", "2a", 0, 0, 0], ["Cu", "2b", 0, 0.2774, 0.5], ["In", "2a", 0, 0.5085, 0], ["In", "2b", 0, 0.7693, 0.5], ["Te", "4c", 0.2244, 0.1469, 0.961], ["Se", "4c", 0.2337, 0.384, 0.4908]], "relaxed_in": "r²SCAN+rVV10", "before_relaxation": {"source": "a calculated one from the Materials Project", "space_group": "C2", "cell": {"a": 8.704, "b": 12.476, "c": 6.182, "beta": 134.4}, "sites": [["Ag", "2a", 0, 0, 0], ["Cu", "2b", 0, 0.2715, 0.5], ["In", "2a", 0, 0.5029, 0], ["In", "2b", 0, 0.767, 0.5], ["Te", "4c", 0.2276, 0.1431, 0.9632], ["Se", "4c", 0.2333, 0.3802, 0.4962]]}}, "notes_on_the_results": {"notes": ["With a gap as narrow as this crystal's, r²SCAN+rVV10 can put the wrong valley lowest, as it does in Ge.", "Through its 2 Te and 2 Se, Ag shares corners with 4 Cu and 8 In. Through its 2 Te and 2 Se, Cu shares corners with 4 Ag and 8 In. Through its 2 Te and 2 Se, each In shares corners with 4 Ag, 4 Cu and 4 In (In–Se/Te–In 105 to 107°).", "The formation energy is relative to fcc Ag, fcc Cu, fcc In, trigonal Te and trigonal Se.", "No moments survive from a start with parallel spins.", "The band gap is direct, at Γ."]}, "run_times": {"relaxation_and_ground_state": ["The learned potential PET-MAD, first guess at the structure, which DFT may not use (8 atoms): 9 s on 4 vCPUs (AMD EPYC).", "r²SCAN+rVV10 single point, 6 runs (8 atoms): from 6 s (48 k-points, light settings) to 32 s (189 k-points) on 4 vCPUs, summing to 1.7 min.", "r²SCAN+rVV10 relaxation (8 atoms, 75 k-points, 6 steps): 15 s on 16 vCPUs (AMD EPYC).", "r²SCAN+rVV10 single point with band energies, 3 runs (8 atoms, 96 k-points): from 12 s (bands at 5 k-points) to 42 s (bands at 171 k-points) on 4 vCPUs, summing to 78 s.", "r²SCAN+rVV10+SOC single point with band energies, 2 runs (8 atoms, 48 k-points): 35 s (bands at 10 k-points) and 45 s (with a search for the band edges over many further k-points) on 4 vCPUs (AMD EPYC).", "Together these used 22 vCPU-minutes."]}}